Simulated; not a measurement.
{"series": "Ions by the loss of SMe2 from Zr(SMe2)X4, in the gas", "what_changes": "the ligand X", "about": "These values are gathered from the members' own records, and the series may have further members that aren't given here. A pair of members is compared in the methods that have both. The methods disagree on it if two put it in opposite orders, each by more than any stated margin, and it's otherwise too close to tell if one is within that margin. Signs are counted likewise. A percentage is null where the mean size is within the margin. Agreement between methods doesn't show that they're right.", "quantities": [{"quantity": "the threshold at 0 K of dissociative ionisation, in eV", "methods_and_checks": ["A threshold is the least energy that an electron has to bring for the parts at rest, with no barrier or resonance calculated, and a negative one means that the step gives out energy. Single points in PySCF, in a triple-zeta basis with diffuse functions (quadruple zeta for CCSD(T)), on ωB97X-D3(BJ) structures, with a shared spin–orbit shift and, unless the value is vertical, zero-point energy. A member may never have been made. Each ion has the lowest form that any start reached. Other isomers weren't searched for, and may lie lower. The check that follows covers only the members that are marked as within it. On 16 measured thresholds of dissociative ionisation (of halomethanes, three hydrides and three carbonyls), ωB97M-V is off by a mean of 0.25 eV (2.1%), which passes the limit of 3% that was set beforehand, as do its trends."], "members": [{"member": "e⁻ + ZrF4(SMe2) → ZrF4⁺ + Me2S + 2 e⁻ (X = F)", "ωB97M-V": 14.52, "PBE0-D3(BJ)": 14.36, "r²SCAN-D4": 14.19, "B2GP-PLYP-D3(BJ)": 14.84}, {"member": "e⁻ + ZrCl4(SMe2) → ZrCl4⁺ + Me2S + 2 e⁻ (X = Cl)", "ωB97M-V": 12.06, "PBE0-D3(BJ)": 11.91, "r²SCAN-D4": 11.82, "B2GP-PLYP-D3(BJ)": 12.17}, {"member": "e⁻ + Zr(OMe)4(SMe2) → Zr(OMe)4⁺ + Me2S + 2 e⁻ (X = OMe, methoxo)", "ωB97M-V": 9.38, "PBE0-D3(BJ)": 9.21, "r²SCAN-D4": 9.07, "B2GP-PLYP-D3(BJ)": 9.49}], "agreement": {"margin": 0.05, "all methods": {"on_each_member's_sign": {"agree": 3, "disagree": 0}, "on_each_pair's_order": {"agree": 3, "disagree": 0}}, "PBE0-D3(BJ) against ωB97M-V": {"on_each_member's_sign": {"agree": 3, "disagree": 0}, "on_each_pair's_order": {"agree": 3, "disagree": 0}, "mean_difference": -0.16, "mean_absolute_difference_as_percent_of_the_mean_size": 1.3, "mean_absolute_difference_in_changes_between_members_as_percent_of_their_mean_size": 0.4}, "r²SCAN-D4 against ωB97M-V": {"on_each_member's_sign": {"agree": 3, "disagree": 0}, "on_each_pair's_order": {"agree": 3, "disagree": 0}, "mean_difference": -0.293, "mean_absolute_difference_as_percent_of_the_mean_size": 2.4, "mean_absolute_difference_in_changes_between_members_as_percent_of_their_mean_size": 1.8}, "B2GP-PLYP-D3(BJ) against ωB97M-V": {"on_each_member's_sign": {"agree": 3, "disagree": 0}, "on_each_pair's_order": {"agree": 3, "disagree": 0}, "mean_difference": 0.18, "mean_absolute_difference_as_percent_of_the_mean_size": 1.5, "mean_absolute_difference_in_changes_between_members_as_percent_of_their_mean_size": 4.1}}}, {"quantity": "the threshold at 0 K of dissociative attachment, with the electron on what remains, in eV", "methods_and_checks": ["A threshold is the least energy that an electron has to bring for the parts at rest, with no barrier or resonance calculated, and a negative one means that the step gives out energy. Single points in PySCF, in a triple-zeta basis with diffuse functions (quadruple zeta for CCSD(T)), on ωB97X-D3(BJ) structures, with a shared spin–orbit shift and, unless the value is vertical, zero-point energy. A member may never have been made. Each ion has the lowest form that any start reached. Other isomers weren't searched for, and may lie lower. Thresholds of attachment aren't checked against measurements."], "members": [{"member": "e⁻ + ZrF4(SMe2) → ZrF4⁻ + Me2S (X = F)", "ωB97M-V": 0.16, "PBE0-D3(BJ)": 0.16, "r²SCAN-D4": 0.16, "B2GP-PLYP-D3(BJ)": 0.25}, {"member": "e⁻ + ZrCl4(SMe2) → ZrCl4⁻ + Me2S (X = Cl)", "ωB97M-V": -0.92, "PBE0-D3(BJ)": -0.78, "r²SCAN-D4": -0.77, "B2GP-PLYP-D3(BJ)": -0.65}, {"member": "e⁻ + Zr(OMe)4(SMe2) → Zr(OMe)4⁻ + Me2S (X = OMe, methoxo)", "ωB97M-V": 0.92, "PBE0-D3(BJ)": 0.88, "r²SCAN-D4": 0.76, "B2GP-PLYP-D3(BJ)": 1.07}], "agreement": {"margin": 0.05, "all methods": {"on_each_member's_sign": {"agree": 3, "disagree": 0}, "on_each_pair's_order": {"agree": 3, "disagree": 0}}, "PBE0-D3(BJ) against ωB97M-V": {"on_each_member's_sign": {"agree": 3, "disagree": 0}, "on_each_pair's_order": {"agree": 3, "disagree": 0}, "mean_difference": 0.0333, "mean_absolute_difference_as_percent_of_the_mean_size": 9.0, "mean_absolute_difference_in_changes_between_members_as_percent_of_their_mean_size": 9.8}, "r²SCAN-D4 against ωB97M-V": {"on_each_member's_sign": {"agree": 3, "disagree": 0}, "on_each_pair's_order": {"agree": 3, "disagree": 0}, "mean_difference": -0.00333, "mean_absolute_difference_as_percent_of_the_mean_size": 15.5, "mean_absolute_difference_in_changes_between_members_as_percent_of_their_mean_size": 16.8}, "B2GP-PLYP-D3(BJ) against ωB97M-V": {"on_each_member's_sign": {"agree": 3, "disagree": 0}, "on_each_pair's_order": {"agree": 3, "disagree": 0}, "mean_difference": 0.17, "mean_absolute_difference_as_percent_of_the_mean_size": 25.5, "mean_absolute_difference_in_changes_between_members_as_percent_of_their_mean_size": 9.8}}}]}